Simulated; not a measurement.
{"formula": "CdGaSbSe", "space_group": "R3m", "property": "point defect", "of": {"defect": "Se vacancy"}, "method": {"name": "r²SCAN+rVV10 supercell at one k-point, searched from several starting structures in PBEsol, corrected for its size, and set against HSE06's band edges", "program": "VASP 6.6.1, with our DFT code for the band edges and the permittivity, and pydefect 0.10.1 for the correction", "known_error": "Seven anion vacancies' levels were 0.6 eV from measured ones on average; formation energies were 0.5 eV off for Schottky and Frenkel pairs, nearly all in halides, and a like calculation of neutral oxygen vacancies was 0.8 eV off."}, "notes": ["Charges from +2 to −4 were calculated, in a supercell of 48 atoms whose images lie 11.4 Å apart. There, at one mean-value k-point, away from Γ, VASP relaxed 19 defect structures with PBEsol, and then, with r²SCAN+rVV10, the best at each charge that the defect held. A relaxation stops, often at its first step in the second functional, once it is predicted to gain under 4 meV more in the first or 8 meV in the second, and that gain is counted. One that runs out of steps may have up to 50 meV left. The size correction (after Kumagai and Oba) uses a static permittivity of 12.5 to 12.9 by axis.", "The remaining notes are on the crystal's structure and ground state.", "Without spin–orbit coupling, a narrow gap in r²SCAN+rVV10 of a compound of Sb, Te, Hg or Tl can be too wide as well as too narrow.", "With spin–orbit coupling a gap in r²SCAN+rVV10 is usually too narrow, so it needn't be nearer the real one than the gap without."], "caution": "Some of these results are doubtful; see the notes after them.", "structure": {"cell": {"a": 4.305, "c": 21.238}, "sites": [["Cd", "3a", 0, 0, 0], ["Ga", "3a", 0, 0, 0.4956], ["Sb", "3a", 0, 0, 0.8692], ["Se", "3a", 0, 0, 0.3799]], "relaxed_in": "r²SCAN+rVV10", "starting_structure": "a guess, made by putting other elements into a structure that a learned potential had relaxed, and scaling its cell"}, "values": {"host_band_gap_eV": 0.97, "stable_charges": [0, -1, -2], "transition_levels": [{"charges": "0/-1", "above_valence_band_eV": 0.94, "below_conduction_band_eV": 0.02}, {"charges": "-1/-2", "above_valence_band_eV": 0.96, "below_conduction_band_eV": 0.01}], "formation_energy_with_fermi_level_at_valence_band_top_eV": {"+2": 1.47, "+1": 1.81, "0": 1.38, "-1": 2.32, "-2": 3.28}, "formation_energy_with_fermi_level_in_mid_gap_eV": 1.38, "growth_for_these_energies": {"favours_the_defect": "most", "chemical_potentials_from_elements_at_0_K_eV": {"Se": -1.45}, "in_equilibrium_with": ["the phases into which the crystal would decompose, in its place", "elemental Cd", "solid CdSe from the Materials Project"]}, "opposite_growth": {"chemical_potentials_from_elements_at_0_K_eV": {"Se": -0.95}, "in_equilibrium_with": ["the phases into which the crystal would decompose, in its place", "elemental Sb", "solid CdSe from the Materials Project", "solid GaSb from the Materials Project", "solid CdGa₂Se₄ from the Materials Project"], "adds_to_formation_energy_eV": 0.5}, "unpaired_electrons": {"0": 0, "-1": 1, "-2": 0}}, "ground_state": {"method": "r²SCAN+rVV10", "program": "our DFT code", "energy_above_hull_meV_per_atom": 13, "magnetic_order": "none"}, "notes_on_the_results": {"notes": ["Aligned by the mean electrostatic potential, HSE06's valence-band top lies 0.16 eV below r²SCAN+rVV10's, and its conduction-band bottom 0.22 eV above r²SCAN+rVV10's, whose gap is 0.59 eV with the supercell's settings. These values leave out spin–orbit coupling, which narrows the ground state's gap by 0.20 eV. Unless it is said below, a deep level stays put while those edges move, so its depth changes by that edge's shift.", "No positive state was found to be stable in the gap (though the crossing (+2/0) lies only 0.05 eV inside the valence band).", "At a charge of 0, its nearest Ga (at first 2.46 Å away) moves about 0.6 Å inwards, and its 3 nearest Cd (at first 2.68 Å away) move by up to 0.4 Å outwards and 0.7 Å inwards. At a charge of −1, with one unpaired electron and 56% of the atoms' spin on three Cd, one Ga and two Sb, its nearest Ga (at first 2.46 Å away) moves about 0.6 Å inwards, and its 3 nearest Cd (at first 2.68 Å away) move about 0.6 Å inwards. At a charge of −2, its nearest Ga (at first 2.46 Å away) moves about 0.6 Å inwards, and its 3 nearest Cd (at first 2.68 Å away) move about 0.6 Å inwards.", "At a charge of +2 it or the atoms near it can rearrange, but the best such structure that was found misses being stable by 0.10 eV where it comes nearest: its nearest Ga (at first 2.46 Å away) moves about 0.5 Å outwards, and its 3 nearest Cd (at first 2.68 Å away) move about 0.55 Å outwards.", "These energies put the crystal 13 meV per atom above its competing phases of other formulas, which is within the functional's error, so it is taken as level with them, which narrows the chemical potentials' range or fixes them.", "That near the conduction-band bottom, and at so high a charge, (−1/−2) may not lie in the gap at all, given the error of the correction for the cell's size.", "These numbers aren't settled, and are only for information. With the Fermi level at the valence-band top, the formation energy came out at 6.95 eV at a charge of −4.", "With the Fermi level at the valence-band top, the formation energy is 5.34 eV at a charge of −3. By these runs that charge is never stable, and in a larger cell the defect may not keep it.", "The level (0/−1) lies inside r²SCAN's own conduction band, and would leave the gap if it moved with that edge to HSE06's. The level (−1/−2) lies inside r²SCAN's own conduction band, and would leave the gap if it moved with that edge to HSE06's. The charge −1 is stable by only 0.01 eV, which is within this method's error, so it may not be stable at all."]}, "run_times": {"this_property": ["Our DFT code, r²SCAN single point, 2 runs (4 atoms): 6 s (108 k-points) and 8 s (392 k-points) on 4 vCPUs (AMD EPYC).", "Our DFT code, r²SCAN single point with band energies, 4 runs (4 atoms, 196 k-points): from 7 s (bands at 21 k-points) to 24 s (bands at 150 k-points) on 4 vCPUs (AMD EPYC), summing to 47 s.", "Our DFT code, HSE06 single point with band energies (4 atoms, 196 k-points, bands at 3 k-points): 65 s on 16 vCPUs (AMD EPYC).", "Our DFT code, r²SCAN single point with band energies (4 atoms, 196 k-points, bands at 4 k-points): 8 s on 4 vCPUs (AMD EPYC).", "Our DFT code, r²SCAN DFPT Γ-point phonons, permittivity and Born charges with their ground state (4 atoms, 392 k-points, further k-points of its own for the field's response): 49 s on 16 vCPUs (AMD EPYC).", "pydefect, finite-size charge corrections, 22 runs: 2 to 3 s each on 4 vCPUs, summing to 54 s.", "Its runs, timed or not, include those on the perfect crystal, and any on an element, but not those behind its hull of competing phases."]}}